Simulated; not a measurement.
{"formula": "Hf3Fe2In3", "space_group": "P-62m", "property": "magnetocrystalline anisotropy and orbital moments", "method": {"name": "r²SCAN with spin–orbit coupling, in the projected form, by second variation, summed by tetrahedra, without the spins' canting", "program": "dft", "known_error": "On 20 ferromagnetic metals in our tests, given their measured structures and orders, it had the measured easy direction for 16 and the anisotropy constant within a factor of two for 10, but another order can reverse its sign. r²SCAN has no unique form for spins that can tilt. On 60 random magnets with small cells, in the DFT code but with smearing, older PAW data and coarser k-meshes, the spin–orbit part in its multicollinear form, which we trust less, differed from the projected form's by a median of 21%, and had the other sign for 6."}, "notes": ["With so heavy an element, second variation can be a third off a self-consistent result.", "The anisotropy is for 0 K, and includes the dipolar energy. We haven't tested the orbital moments against measurements.", "The remaining notes are on the crystal's structure and ground state.", "r²SCAN puts the magnetic metals Cr, Fe and Co too low in energy beside many of their compounds, so one that has been made can seem unstable, most of all where that element is among its competing phases.", "r²SCAN can give a metal moments that are too large, or that the real one lacks, and can choose the wrong order."], "structure": {"cell": {"a": 7.265, "c": 3.322}, "sites": [["Hf", "3f", 0.4231, 0, 0], ["Fe", "2d", "1/3", "2/3", 0.5], ["In", "3g", 0.7641, 0, 0.5]], "relaxed_in": "r²SCAN", "starting_structure": "a calculated one from the Alexandria database"}, "values": {"anisotropy_constant_MJ_per_m3": 1.22, "anisotropy_energy_meV_per_magnetic_atom": 0.58, "easy_axis": "c", "direction_is_clear_of_the_k_point_error": true, "spin_magnetisation_T": 0.19, "orbital_moments_μB": {"spins along c": {"Hf": -0.039, "Fe": 0.067}, "spins along a": {"Hf": -0.037, "Fe": 0.083}}}, "ground_state": {"method": "r²SCAN", "program": "dft", "energy_above_hull_meV_per_atom": 83, "magnetic_order": "ferromagnetic"}, "notes_on_the_results": {"notes": ["Spin–orbit coupling is added to the collinear state by second variation. In r²SCAN the spin moments within atomic spheres are Hf −0.29, Fe 2.08 μB.", "The easy axis is c. Spins at right angles to it, along a, cost 0.58 meV per magnetic atom more, so K = 1.22 MJ/m³, to within about 0.07 from the k-points and how they are summed.", "In meV per magnetic atom, the energy along a less that along c is made of +0.64 from spin–orbit coupling in second variation with smearing, −0.07 from removing the smearing and +0.01 from the dipolar fields between the atoms (without a sample's shape). Half the change in each element's spin–orbit energy is Hf +0.90, Fe −0.35, In +0.15. That splits what two elements cause together equally between them, and would add up to the first part if second order were exact.", "Orbital moments are means over a site's atoms, projected on orthogonalised (Löwdin) atomic orbitals, in second variation, and positive where parallel to the atom's spin.", "The anisotropy field 2|K|/M would be 16.2 T and the hardness 6.52, but no field, magnetic hardness or energy product is given as a value where μ₀M is under 0.2 T.", "The dipolar part is summed over the spin density of the run without spin–orbit coupling. It leaves out each atom's field on itself, taking an atom to be all the points that lie nearest to it.", "In its projected form, r²SCAN sees the spin density only along the direction that is being tested, so a tilt of the spins away from that direction has no exchange field. Symmetry lets the spins cant when they lie along some of these directions. The projected form leaves out the energy of that canting, which can exceed the whole anisotropy, and reverse its sign.", "The finest k-mesh has 7,425 points. The directions' energies are summed on it by tetrahedra, which have no smearing but converge more slowly with the k-mesh. The density, the spin and orbital moments and the elements' shares have a Gaussian smearing of 0.1 eV. The PAW data and the cutoff, of 561 eV, are the defaults of the DFT code."]}, "run_times": {"this_property": ["r²SCAN single point (8 atoms, 275 k-points, spin-polarised): 31 s on 4 vCPUs (Intel Xeon).", "NumPy and SciPy, dipolar sum over the spin density: 5 s on 4 vCPUs (Intel Xeon).", "r²SCAN single point with force-theorem magnetic anisotropy, continued from the converged state, 2 runs (8 atoms, 275 k-points, spin-polarised): 4.9 min (2,200-point k-mesh for the non-self-consistent bands) and 9.4 min (7,425-point k-mesh for the non-self-consistent bands) on 4 vCPUs (Intel Xeon).", "Together these used 59 vCPU-minutes."]}}